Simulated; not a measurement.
{"formula": "Na2Cr2SiSe6", "space_group": "C2/m", "property": "orbital make-up of the electronic states", "method": {"name": "r²SCAN, with Löwdin's projections of the states", "program": "our DFT code", "known_error": "In our tests on 61 crystals, our DFT code and VASP agreed within 0.05 eV on a centre and 1 point on a share nine times in ten, but another choice of orbitals often changes a share by 10 to 60% of itself, and typically moves a centre by 0.1 eV, or by 0.3 for an early metal's d and 0.7 for a metal's p."}, "notes": ["Our DFT code projects the states on free atoms' orbitals, made orthogonal by Löwdin's method, and our own script averages over energy, so counts and shares are approximate.", "A shell's centre is the mean energy of the middle 80% of its filled states, over all its element's atoms, and its marks are the means around their 10% and 90% points. Its count includes its share of the bonds, so a formally empty shell has one too.", "Energies are from the valence-band top, and states are counted down to −17 eV. A shell may have gaps between its marks, so its centre is a mean and needn't be a level. Weight in a distant band can pull a mark far out, and the centre too.", "The shares of the highest filled and the lowest empty state are means over any states that are degenerate with them. Those within 0.3 eV can differ, since a flatter band nearby can outweigh that state.", "The rest of the states lies in shells that aren't named, such as most elements' outer s, or in no orbital, as between the atoms. Most metals' empty p shells aren't projected on, so their neighbours' counts and shares take in part of that weight.", "These states are calculated without spin–orbit coupling, which would split Se 4p.", "The remaining notes are on the crystal's structure and ground state.", "r²SCAN can choose the wrong magnetic order, or give one to a crystal that really has none."], "caution": "The crystal's structure or ground state is in some doubt; see the notes after the results.", "values": {"filled_shells": {"Cr 3d": {"electrons_per_atom": 4.7, "centre_eV": -1.93, "lower_mark_eV": -4.4, "upper_mark_eV": -0.8}, "Si 3p": {"electrons_per_atom": 2.3, "centre_eV": null, "lower_mark_eV": null, "upper_mark_eV": -1.9}, "Se 4p": {"electrons_per_atom": 4.7, "centre_eV": -2.54, "lower_mark_eV": -4.9, "upper_mark_eV": -0.8}}, "shares_within_0.3_eV_of_the_valence_band_top_percent": {"Se 4p": 83, "Cr 3d": 12, "Si 3p": 2, "the rest": 3}, "shares_within_0.3_eV_of_the_conduction_band_bottom_percent": {"Cr 3d": 39, "Se 4p": 34, "Si 3p": 1, "the rest": 26}, "shares_of_the_highest_filled_state_percent": {"Se 4p": 90, "Cr 3d": 4, "Si 3p": 4, "the rest": 2}, "shares_of_the_lowest_empty_state_percent": {"Cr 3d": 35, "Se 4p": 31, "Si 3p": 1, "the rest": 34}}, "structure": {"cell": {"a": 6.355, "b": 10.945, "c": 7.296, "beta": 106.79}, "sites": [["Na", "4g", 0, 0.1693, 0], ["Cr", "4h", 0, 0.3332, 0.5], ["Si", "2c", 0, 0, 0.5], ["Se", "4i", 0.2537, 0, 0.3023], ["Se", "8j", 0.229, 0.1627, 0.6969]], "relaxed_in": "r²SCAN", "starting_structure": "a calculated one from the Alexandria database"}, "ground_state": {"method": "r²SCAN", "program": "our DFT code", "energy_above_hull_meV_per_atom": 25, "magnetic_order": "antiferromagnetic"}, "notes_on_the_results": {"notes": ["Part of Si 3p lies far down, among the s bands, which pull its lower mark down to −13.0 eV, and can pull its centre too, which comes out at −6.25 eV, so neither is given as a value.", "The remaining notes are on the crystal's structure and ground state.", "Without a U, the gap in r²SCAN of a compound with moments on an open d shell can be several times too narrow."]}, "run_times": {"this_property": ["Our DFT code, r²SCAN single point with density of states (22 atoms, 48 k-points, 360-point k-mesh for the density of states, spin-polarised): 1.8 min on 16 vCPUs (Intel Xeon)."]}}